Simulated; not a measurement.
{"formula": "Nb2IrB2", "space_group": "Immm", "property": "Bader charges", "method": {"name": "r²SCAN, with Bader's analysis of the density", "program": "our DFT code", "known_error": "In our tests on over 100 crystals, our DFT code's and VASP's mean charges of an element differed by 0.01 e in the median, and by about 0.3 e at most, in perchlorates, where our DFT code's match a calculation with all the electrons."}, "notes": ["A Bader charge is not an oxidation state: in a salt it's usually smaller, and in an alloy it also counts how the atoms share the space.", "Our own script averages the atoms' charges, and gives any maximum of the density on a bond between two like atoms of a non-metal or metalloid to those atoms.", "Electrons between the atoms, as in an electride, count as an atom's unless the density has a maximum there.", "The values leave out spin–orbit coupling."], "values": {"mean_charges_e": {"Nb": 1.33, "Ir": -1.23, "B": -0.71}, "mean_basin_volumes_Å3": {"Nb": 12.4, "Ir": 17.6, "B": 8.9}}, "structure": {"cell": {"a": 3.33, "b": 4.788, "c": 7.553}, "sites": [["Nb", "4i", 0, 0, 0.2958], ["Ir", "2b", 0, 0.5, 0.5], ["B", "4g", 0, 0.3098, 0]], "relaxed_in": "r²SCAN", "starting_structure": "a calculated one from the Alexandria database"}, "ground_state": {"method": "r²SCAN", "program": "our DFT code", "energy_above_hull_meV_per_atom": 46, "magnetic_order": "none"}, "run_times": {"this_property": ["Our DFT code, r²SCAN single point with Bader charges (5 atoms, 1,536 k-points): 18 s on 4 vCPUs (AMD EPYC)."]}}